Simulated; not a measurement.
{"formula": "Na4FeIn3O8", "space_group": "R-3m", "property": "magnetic ground state among collinear orders", "method": {"name": "r²SCAN+U (U = 2.5 eV on Fe)", "program": "dft", "known_error": "On oxides and halides with a U in our tests, it told rightly whether a magnet has a net moment or is an antiferromagnet in 158 of 184, missed measured ordered moments by 0.3 μB on average, and gave an order to 10 of 11 that really have none. Its competing phases and elements may have used any of our builds. Put on one zero, their energies agreed within 0.13 meV per atom in nine of ten, but about one magnetic run in fifty ended in another state."}, "notes": ["The moments are spins alone, and a site's is that within a sphere whose radius is about 0.4 of its atom's shortest bond.", "A label such as O2 counts that element's sites, in the structure's order.", "In our tests on oxides, the gap in r²SCAN with a U missed measured ones by 0.5 eV on average, and was about as often too wide as too narrow."], "caution": "Some of these results are doubtful; see the notes after them.", "structure": {"cell": {"a": 6.385, "c": 16.244}, "sites": [["Na", "3a", 0, 0, 0], ["Na", "9e", 0.5, 0, 0], ["Fe", "3b", 0, 0, 0.5], ["In", "9d", 0.5, 0, 0.5], ["O", "6c", 0, 0, 0.2384], ["O", "18h", 0.1599, 0.8401, 0.5699]], "relaxed_in": "r²SCAN+U (U = 2.5 eV on Fe)", "starting_structure": "a calculated one from the Alexandria database"}, "values": {"magnetic_order": "antiferromagnetic", "kind_of_order_is_decided_in_this_method": true, "net_moment_μB_per_formula_unit": 0.0, "site_moments_μB": {"Fe": [4.06, -4.06], "O2": [0.09, -0.09]}, "list_of_orders": [{"order": "the ground state's order (spins opposed in 2/3 of the Fe–Fe pairs at 6.39 Å and 2/3 at 6.55 Å)", "energy_meV_per_magnetic_atom": -5.3}, {"order": "spins opposed in 2/3 of the Fe–Fe pairs at 6.39 Å and 1/3 at 6.55 Å", "energy_meV_per_magnetic_atom": -4.9}, {"order": "spins opposed in none of the Fe–Fe pairs at 6.39 Å and all at 6.55 Å", "energy_meV_per_magnetic_atom": -1.3}, {"order": "parallel spins", "energy_meV_per_magnetic_atom": 0}]}, "ground_state": {"method": "r²SCAN+U", "program": "dft", "energy_above_hull_meV_per_atom": 19}, "notes_on_the_results": {"notes": ["By their coarse meshes of k-points, the list's energies can be several meV off.", "Spins are opposed in 2/3 of the Fe–Fe pairs at 6.39 Å and in 2/3 at 6.55 Å. The spins form alternating (012) layers, 4.6 Å apart. With its spins parallel, the net moment is 5.00 μB per formula unit, which counts the spin outside the spheres too.", "This is the lowest state found from five collinear starts. The list's distances and energies, per Fe, are from rougher runs with fewer k-points, on the structure relaxed from parallel spins. With the full k-points, and relaxed only where that promised a gain, this state lies 5.3 meV per Fe below parallel spins. Relaxing this order promised next to no gain, so its structure is the one to which the parallel start relaxed. The list leaves out the state without moments, which lies at +2904."]}}